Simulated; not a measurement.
{"formula": "Pd5AlSi", "space_group": "P4/mmm", "property": "optical response and colour of a metal", "method": {"name": "r²SCAN", "program": "dft", "known_error": "In our tests on 21 metals, its reflectance near 633 nm missed the measured one by 4 percentage points in the median, but by 19 to 28 in copper, TiN and AuAl₂, and in an earlier test by 38 in VN."}, "notes": ["The spectrum is that of independent particles, without local fields or spin–orbit coupling. The free electrons' damping isn't calculated, but taken as 0.1 eV. The transitions between bands are smeared by 0.1 eV, and their lifetimes, which would smooth peaks and dips, are left out.", "A reflectance is a flat surface's at normal incidence, and the colour is that of its mirror reflection in daylight. They and ε are means over polarisations. The film is free-standing and has that mean ε, and the sunlight is AM1.5G. The sphere is far smaller than the wavelength, and a value for a range is a mean over photon energy. The dip is the lowest clear local minimum from 390 to 750 nm, and its place is only rough.", "The lowest plasmon is taken as the first energy at which ε₁ rises through zero with an ε₂ under 2, or under 5 if that zero is sharp. The strongest peak of energy loss can lie far higher. Over 8 eV ε₁ often grazes zero, so the plasmon can be many eV wide, and another zero could have counted. Its energy hasn't been tested against measurement."], "values": {"unscreened_plasma_energy_of_free_electrons_eV": 5.21, "least_unscreened_plasma_energy_over_polarisations_eV": 4.98, "polarisation_of_plasmon_and_onset": "along c", "lowest_plasmon_eV": 16.73, "interband_onset_eV": null, "reflectance_percent": {"450 nm": 61, "550 nm": 64, "633 nm": 62, "650 nm": 61}, "permittivity_at_633_nm": {"ε1": -1.9, "ε2": 29}, "dip_in_reflectance": {"wavelength_nm": 740, "reflectance_percent": 56}, "interband_ε2": {"0.5 eV": 33, "0.75 eV": 20, "1 eV": 24, "1.25 eV": 37, "1.5 eV": 25, "2 eV": 28, "3 eV": 10, "5 eV": 4.8}, "plasmonic_quality_−ε1/ε2_at_633_nm": 0.07, "colour_CIELAB": {"L*": 84, "a*": -2, "b*": 2, "C*": 3}, "sunlight_absorbed_by_an_opaque_piece_percent": 38, "daylight_through_a_10_nm_film_percent": 17, "width_of_hyperbolic_range_eV": 0.0, "absorption_of_a_small_sphere_in_water_um2_per_um3": {"400 to 700 nm": 15, "700 to 1350 nm": 4.8}, "mean_interband_ε2_from_800_to_2500_nm": 27}, "structure": {"cell": {"a": 3.926, "c": 6.729}, "sites": [["Pd", "1a", 0, 0, 0], ["Pd", "4i", 0, 0.5, 0.2866], ["Al", "1c", 0.5, 0.5, 0], ["Si", "1b", 0, 0, 0.5]], "relaxed_in": "r²SCAN", "starting_structure": "a calculated one from the Alexandria database"}, "ground_state": {"method": "r²SCAN", "program": "dft", "energy_above_hull_meV_per_atom": 22, "magnetic_order": "none"}, "notes_on_the_results": {"notes": ["The free electrons' plasma energy is 5.21 eV (5.0 across c and 5.6 along c). The plasmon is given for light polarised along c, where the crystal conducts best. That polarisation's ε₁ first rises through zero at 0.94 eV, but with an ε₂ of 28 that is too damped to count as a plasmon. The lowest zero that is sharp, or has little loss, is the plasmon at 16.73 eV.", "Up to 8 eV, the mean ε₂ of the transitions between bands has local peaks of 35 at 0.5 eV, 38 at 1.3 eV and 29 at 1.9 eV. For light polarised along c, the ε₂ of the transitions between bands is already over 1 at 0.3 eV, the lowest energy that is looked at, so no onset is given. A clear window, in which it stays under 1 just above the plasmon, is looked for only where the plasmon lies under 5 eV.", "At 633 nm, by axis, ε is 2.5 + 31i across c and −11 + 25i along c. Depending on the polarisation, it reflects 59% across c and 66% along c, a contrast of 7 points.", "The absorption of a small sphere of it in water has no strong, clear peak between 0.5 and 5 eV, but rises to 85 μm² per μm³ by 5 eV. The sphere's plasmon needs ε₁ near −3.5 and a small ε₂.", "From 1.42 eV to 2.01 eV, ε₁ is negative for one polarisation and positive for another, and that is the widest of several such stretches. But to count as hyperbolic it has to be larger in size than ε₂ in both, and no such range is 0.05 eV wide. Within that stretch it comes nearest at 1.82 eV, where ε is 6.7 + 28i across c and −7.1 + 30i along c."]}, "run_times": {"this_property": ["r²SCAN single point with independent-particle optics (7 atoms, 576 k-points, 108 bands, k·p interpolation between the k-points): 91 s on 4 vCPUs (AMD EPYC)."]}}